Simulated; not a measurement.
{"defect": "a vacancy of W", "place": "in the electrode's outer plane at interface 1", "stack": "amorphous SiO₂ between W(110) electrodes with 1.8 more O per nm²", "series": ["The electrode's outermost W site at interface 1, in a stack of amorphous SiO₂ between W(110) electrodes with 1.8 more O per nm², by what takes it", "A vacancy of W, in a stack of amorphous SiO₂ between W(110) electrodes with 1.8 more O per nm², by its depth"], "model": "The clean cell has 210 atoms and an area of 114 Å², with sides of 10.4 and 11.0 Å. It repeats the electrode and the oxide with no vacuum, so it's a shorted capacitor with two interfaces, whose outer planes of metal are 19.6 Å apart. The electrode is 5 atomic planes of bcc W(110). It has r²SCAN's lattice. The oxide has 2 O atoms beyond its formula for each interface. The learned potential PET-MAD melted the oxide and cooled it over 19 ps to its bulk's density, with springs that kept the electrode whole, the silica fully bonded and the layers from mixing. r²SCAN took the lowest of 2 such stacks, tried 28 local disturbances on it (none of the last round lowered it by over 0.06 eV), and relaxed its atoms and period. It is one model, and a real interface has many structures. A barrier comes from a straight line through the oxide's inner potentials, extended towards the metal, though in a glass they can bend. ", "method": "Plane-wave PAW DFT, with waves that fade out about a cutoff of 510 eV and end at 561, a shifted 2×2×1 k-mesh and 0.2 eV of Gaussian smearing, extrapolated to none. The meta-GGA r²SCAN relaxed all the atoms. The screened hybrid HSE06, the meta-GGA LAK and the GGA PBEsol are single points on its structures. Each functional's last run had a search for lower electronic states, and a free spin unless a note says otherwise. A hybrid gives the oxide the widest gap of these, and is the least suited to the metal. The learned potential PET-MAD relaxed 18 starts at this site. r²SCAN relaxed 2 of the resulting forms. Before r²SCAN's lowest form was chosen, another learned potential relaxed 64 distortions of the best so far, which gave no new form to try. The lattice is the clean stack's. Every formation energy includes r²SCAN's step to a 4×4×1 mesh, which is +0.11 eV. The oxide's band edges are its bulk's in the same functional, lined up by the potential at its inner atoms. A glass's lie in the tails of its bands. The cell is neutral, so any charge on the defect comes from the electrodes, whose Fermi level sets it. Every value is for this cell's 8.8 × 10¹³ defects per cm², with no correction to a lone defect. Inside the oxide that density favours smaller charges, lowers a positive defect's levels and raises a negative one's. No value has vibrations or temperature.", "known_errors": "Against 10 measured barriers for electrons, in stacks with stoichiometric interfaces, HSE06 was 1.34 eV off on average (42% of their size), mostly too low. That failed our check, as it did no better between like cases than predicting no change. Against 8 measured barriers for electrons, in stacks with oxidised interfaces, HSE06 was 0.80 eV off on average (25% of their size), mostly too low. That failed our check, as it did no better between like cases than predicting no change. A defect's shift of the barrier had the measured sign in 9 of 9 cases in HSE06, as a median over sites, though 7 of those medians were under 0.1 eV. No formation energy or size of a shift was checked. Where this model's barriers differ from a real gate's, a defect inside the oxide can take another charge there, and its energy differs by about its charge times that. In r²SCAN, doubling the cell's area (at one k-point) lowered the formation energies of charged defects inside the oxide by 0.07 to 0.21 eV in HfO₂ (four cases, averaging 3.5% of their mean size) and by 0.4 to 0.5 eV in SiO₂ (three, 23%). It moved two in amorphous Al₂O₃ by −0.1 and +0.7 eV, the second of which had rebuilt the small cell's glass, and two at an interface by up to 0.06 eV. A harder search, from other random starts, agreed within 0.02 eV in 22 of 23 sampled cases, and lowered one O vacancy in a glass by 1.4 eV (23%). Both used only PET-MAD. Further starts from another learned potential lowered 5 of 50 cases by over 0.1 eV, by a median of 0.4 eV (19%) and up to 4.8, and the method says whether this case had those. No search annealed, so a lower form can still be missed, above all in a glass.", "notes": ["In LAK the program warned that some Bader basins are unstable, as they can be in a metal, so those atoms' charges are less sure."], "conventions": "A formation energy exchanges atoms with bcc W. A solid element has its r²SCAN structure and no spin, and a hybrid's energy for a metal is a doubtful zero. Edges and peaks count from the Fermi level, and the near atoms' places from the defect, with z rising through the oxide from interface 1 to 2. The barrier runs from the Fermi level to the oxide's conduction edge. The bands' shift fades towards a far electrode because the two are shorted. The barrier's shift follows that of the bands back to the nearer interface, and a positive one raises the electrode's effective work function.", "the_site_in_the_clean_stack_in_r²SCAN": [{"atom": "W79", "bonds_angstrom": ["O 2.14", "O 2.21", "W 2.69", "W 2.70", "W 2.70", "W 2.71", "W 2.78", "W 3.13", "W 3.18", "W 3.18"], "bader_charge": 0.43}], "formation_energy_eV": {"HSE06": 1.4, "LAK": 1.08, "r²SCAN": 1.28, "PBEsol": 1.38}, "electron_barrier_of_the_clean_interface_eV": {"HSE06": 2.82, "LAK": 2.27, "r²SCAN": 2.51, "PBEsol": 2.14}, "shift_of_that_barrier_eV": {"HSE06": 0.08, "LAK": 0.07, "r²SCAN": 0.07, "PBEsol": 0.07}, "agreement_of_the_functionals": {"formation_energy": "the same sign in all, with a spread of 0.32 eV, or 25% of its mean size", "shift_of_the_barrier": "the same sign in all, with a spread of 0.01 eV, or 14% of its mean size"}, "relaxed_structure": {"r²SCAN": {"bonds_angstrom": {"O146": {"Si107": 1.64, "W80": 2.05, "W78": 2.24}, "O95": {"Si197": 1.64, "W72": 2.07, "W76": 2.2}, "W75": {"W58": 2.56, "W55": 2.64, "W74": 2.67, "W71": 2.76, "W68": 2.81, "W62": 3.0, "W51": 3.12, "W70": 3.18, "W72": 3.24}, "W59": {"W49": 2.71, "W55": 2.72, "W64": 2.73, "W60": 2.76, "W44": 2.76, "W47": 2.76, "W76": 2.81, "W72": 3.09, "W80": 3.1, "W62": 3.14, "W50": 3.17, "W48": 3.21, "W40": 3.21}, "W72": {"O95": 2.07, "O109": 2.16, "W60": 2.61, "W55": 2.65, "W73": 2.7, "W68": 2.75, "W59": 3.09, "W56": 3.1, "W77": 3.2, "W75": 3.24}, "W78": {"O141": 2.05, "O146": 2.24, "W64": 2.63, "W61": 2.66, "W74": 2.69, "W62": 3.03, "W63": 3.16, "W73": 3.18}}, "distances_across_the_vacancy_angstrom": {"O95–W72": {"now": 2.07, "clean": 2.14}, "O146–W78": {"now": 2.24, "clean": 2.25}, "W78–W64": {"now": 2.63, "clean": 2.6}, "W75–W55": {"now": 2.64, "clean": 2.64}, "W72–W55": {"now": 2.65, "clean": 2.65}, "W75–W74": {"now": 2.67, "clean": 2.69}}, "largest_move_of_a_host_atom_angstrom": {"within 5 Å": 0.39, "beyond": 0.16}, "near_atoms_angstrom": {"O146": [0.99, -1.3, 1.26], "O95": [-1.92, -0.36, 1.55], "W59": [-1.15, -1.04, -2.17], "W78": [2.64, -0.63, -0.1], "W72": [-2.63, 0.68, -0.09], "W75": [-0.1, 2.71, -0.16], "W62": [1.23, 1.01, -2.23], "W80": [0.31, -2.74, -0.03], "W55": [-1.38, 1.67, -2.21], "W76": [-2.34, -2.02, 0.17], "W64": [1.49, -1.72, -2.2], "Si107": [1.29, -0.85, 2.81], "W74": [2.48, 2.05, -0.06], "O108": [0.03, -0.02, 3.34], "Si197": [-1.52, 0.21, 3.03], "O83": [2.59, 0.09, 2.84], "O92": [-1.76, 1.82, 3.15], "O141": [3.55, -1.99, 1.11], "O109": [-3.59, 1.96, 1.36], "W60": [-3.82, -0.36, -2.17], "W68": [-2.83, 3.42, -0.11], "W47": [0.06, -0.03, -4.45], "W49": [-0.9, -3.74, -2.26], "W58": [1.03, 3.74, -2.22], "W61": [3.93, 0.32, -2.22], "W50": [-3.57, -3.09, -2.19], "W56": [-4.05, 2.38, -2.26], "W40": [-2.6, 0.66, -4.47], "W51": [-1.61, 4.44, -2.27], "W48": [0.31, -2.75, -4.47], "W63": [4.17, -2.42, -2.2], "W70": [2.25, 4.81, 0.24], "W73": [-5.25, 1.32, 0.1], "W44": [-2.36, -2.05, -4.44], "W71": [-0.4, 5.46, -0.06], "W77": [5.31, -1.37, 0.09]}}}, "other_minima_without_the_electronic_search": {"r²SCAN": [{"eV_higher": 0.22}]}, "electrons": {"HSE06": {"oxide_edges_nearest_the_defect_in_the_clean_stack_eV": {"valence": -4.65, "conduction": 2.82}, "bader_charges": {"O146": -1.5, "O95": -1.5, "W75": -0.01, "W59": 0.14, "W72": 0.54, "W78": 0.64}, "their_changes_from_the_clean_stack": {"O146": 0.01, "O95": 0.0, "W75": 0.0, "W59": 0.04, "W72": 0.06, "W78": 0.12}, "spin_on_the_near_atoms_muB": 0.0, "shift_of_the_oxide's_bands_eV_by_distance_from_that_interface": {"4 Å": 0.05, "7 Å": 0.04, "10 Å": 0.04, "13 Å": 0.02, "16 Å": 0.01}}, "LAK": {"oxide_edges_nearest_the_defect_in_the_clean_stack_eV": {"valence": -3.95, "conduction": 2.27}, "bader_charges": {"O146": -1.52, "O95": -1.52, "W75": -0.02, "W59": 0.15, "W72": 0.53, "W78": 0.63}, "their_changes_from_the_clean_stack": {"O146": 0.0, "O95": 0.0, "W75": -0.02, "W59": 0.05, "W72": 0.06, "W78": 0.13}, "spin_on_the_near_atoms_muB": 0.14, "shift_of_the_oxide's_bands_eV_by_distance_from_that_interface": {"4 Å": 0.05, "7 Å": 0.04, "10 Å": 0.04, "13 Å": 0.02, "16 Å": 0.01}}, "r²SCAN": {"oxide_edges_nearest_the_defect_in_the_clean_stack_eV": {"valence": -3.85, "conduction": 2.51}, "bader_charges": {"O146": -1.49, "O95": -1.49, "W75": -0.02, "W59": 0.13, "W72": 0.53, "W78": 0.62}, "their_changes_from_the_clean_stack": {"O146": 0.0, "O95": 0.0, "W75": 0.0, "W59": 0.04, "W72": 0.05, "W78": 0.12}, "spin_on_the_near_atoms_muB": 0.0, "shift_of_the_oxide's_bands_eV_by_distance_from_that_interface": {"4 Å": 0.05, "7 Å": 0.04, "10 Å": 0.04, "13 Å": 0.02, "16 Å": 0.01}}, "PBEsol": {"oxide_edges_nearest_the_defect_in_the_clean_stack_eV": {"valence": -3.49, "conduction": 2.14}, "bader_charges": {"O146": -1.44, "O95": -1.44, "W75": -0.01, "W59": 0.11, "W72": 0.52, "W78": 0.6}, "their_changes_from_the_clean_stack": {"O146": 0.0, "O95": 0.0, "W75": 0.01, "W59": 0.04, "W72": 0.05, "W78": 0.12}, "spin_on_the_near_atoms_muB": 0.0, "shift_of_the_oxide's_bands_eV_by_distance_from_that_interface": {"4 Å": 0.06, "7 Å": 0.04, "10 Å": 0.04, "13 Å": 0.02, "16 Å": 0.02}}}, "run_times": ["search of the defect's forms with the learned potential PET-MAD (209 atoms): 298 s on 16 vCPUs (AMD EPYC).", "relaxation with r²SCAN, 3 runs (209 to 210 atoms): 64 to 433 s each on 16 vCPUs (AMD EPYC, AMD EPYC 9755, Intel Xeon 6975P-C).", "single point with r²SCAN, 4 runs (209 to 210 atoms): 213 to 893 s each on 32 vCPUs (AMD EPYC, AMD EPYC 9755).", "relaxations with a learned potential, and not DFT (209 atoms): 8 s on one shared H100.", "single point with HSE06 (210 atoms): 126 s on one H200.", "single point with HSE06 (209 atoms): 2,414 s on 60 vCPUs (AMD EPYC).", "single point with LAK, 2 runs (209 to 210 atoms): 445 to 1,809 s each on 32 vCPUs (AMD EPYC, AMD EPYC 9755).", "single point with PBEsol, 2 runs (209 to 210 atoms): 182 to 412 s each on 32 vCPUs (AMD EPYC, AMD EPYC 9755)."]}